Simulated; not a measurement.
{"formula": "Ni2Zn3Si", "space_group": "Fd-3m", "property": "shifts of the vibrations at Γ with pressure", "method": {"name": "harmonic modes at Γ, from force constants by perturbation theory in r²SCAN, in cells with 2% less and more volume, with the shape and atoms relaxed", "program": "The DFT code, with our own scripts for the modes and their slopes", "known_error": "In our only test on a metal, Sb, the slope was nearly twice the measured one, while in 14 insulators without moments, half of 62 measured slopes, all under 10 cm⁻¹ per GPa, were met within 0.4."}, "notes": ["A Grüneisen parameter is −d ln ν/d ln V, and a slope is that times the frequency over the bulk modulus, both at zero pressure and 0 K.", "In our tests, two codes' Grüneisen parameters differed by up to 0.15 for lines above 170 cm⁻¹, and mostly by up to 0.4 for those from 90 to 150, and none under 90 was compared. For a line near 90 cm⁻¹ that pressure softens fast, they were −5.9 and −4.4.", "In our tests on 20 non-magnetic metals in r²SCAN, 1.5 times the k-points along each axis changed the highest line's Grüneisen parameter by 3% or less in 18, and by 10 and 14% in the other two.", "The k-points can move a metal's low modes far: in our tests a denser mesh raised one by half in one metal, and made a large imaginary one real in another."], "caution": "Some of these results are doubtful; see the notes after them.", "structure": {"origin_choice": 2, "cell": {"a": 10.591}, "sites": [["Ni", "32e", 0.2113, 0.2113, 0.2113], ["Zn", "48f", 0.4377, 0.125, 0.125], ["Si", "16c", 0, 0, 0]], "relaxed_in": "r²SCAN", "starting_structure": "a calculated one from the Materials Project"}, "values": {"highest_mode_slope_cm-1_per_GPa": 5.0, "highest_mode_gruneisen_parameter": 1.67, "least_gruneisen_parameter_of_modes_from_50_cm-1": 0.77, "modes": [{"frequency_cm-1": 82, "symmetry": "T1g", "allowed_in": "neither Raman nor infrared", "gruneisen_parameter": 1.5, "slope_cm-1_per_GPa": 0.8, "kinetic_energy_and_motion": "Zn 100%"}, {"frequency_cm-1": 96, "symmetry": "T1u", "allowed_in": "infrared", "gruneisen_parameter": 2.4, "slope_cm-1_per_GPa": 1.5, "kinetic_energy_and_motion": "Zn 81%"}, {"frequency_cm-1": 100, "symmetry": "Eg", "allowed_in": "Raman", "gruneisen_parameter": 2.2, "slope_cm-1_per_GPa": 1.4, "kinetic_energy_and_motion": "Zn 98%"}, {"frequency_cm-1": 100, "symmetry": "Eu", "allowed_in": "neither Raman nor infrared", "gruneisen_parameter": 2.3, "slope_cm-1_per_GPa": 1.5, "kinetic_energy_and_motion": "Zn 95%"}, {"frequency_cm-1": 114, "symmetry": "T2u", "allowed_in": "neither Raman nor infrared", "gruneisen_parameter": 2.1, "slope_cm-1_per_GPa": 1.6, "kinetic_energy_and_motion": "Zn 91%"}, {"frequency_cm-1": 115, "symmetry": "T2g", "allowed_in": "Raman", "gruneisen_parameter": 2.5, "slope_cm-1_per_GPa": 1.9, "kinetic_energy_and_motion": "Zn 99%"}, {"frequency_cm-1": 126, "symmetry": "T1u", "allowed_in": "infrared", "gruneisen_parameter": 2.5, "slope_cm-1_per_GPa": 2.1, "kinetic_energy_and_motion": "Zn 89%"}, {"frequency_cm-1": 129, "symmetry": "T2g", "allowed_in": "Raman", "gruneisen_parameter": 2.1, "slope_cm-1_per_GPa": 1.8, "kinetic_energy_and_motion": "Zn 84%, Ni 16%"}, {"frequency_cm-1": 130, "symmetry": "T2u", "allowed_in": "neither Raman nor infrared", "gruneisen_parameter": 0.9, "slope_cm-1_per_GPa": 0.8, "kinetic_energy_and_motion": "Ni 62%, Zn 20%, Si 18%"}, {"frequency_cm-1": 145, "symmetry": "T1g", "allowed_in": "neither Raman nor infrared", "gruneisen_parameter": 1.9, "slope_cm-1_per_GPa": 1.9, "kinetic_energy_and_motion": "Zn 54%, Ni 46%"}, {"frequency_cm-1": 151, "symmetry": "T2g", "allowed_in": "Raman", "gruneisen_parameter": 1.8, "slope_cm-1_per_GPa": 1.7, "kinetic_energy_and_motion": "Zn 62%, Ni 38%"}, {"frequency_cm-1": 155, "symmetry": "A2u", "allowed_in": "neither Raman nor infrared", "gruneisen_parameter": 2.4, "slope_cm-1_per_GPa": 2.4, "kinetic_energy_and_motion": "Zn 99%"}, {"frequency_cm-1": 156, "symmetry": "A1g", "allowed_in": "Raman", "gruneisen_parameter": 2.5, "slope_cm-1_per_GPa": 2.6, "kinetic_energy_and_motion": "Zn 99%"}, {"frequency_cm-1": 182, "symmetry": "T1u", "allowed_in": "infrared", "gruneisen_parameter": 1.77, "slope_cm-1_per_GPa": 2.1, "kinetic_energy_and_motion": "Ni 63%, Zn 27%"}, {"frequency_cm-1": 186, "symmetry": "T2u", "allowed_in": "neither Raman nor infrared", "gruneisen_parameter": 2.2, "slope_cm-1_per_GPa": 2.7, "kinetic_energy_and_motion": "Zn 80%, Si 18%"}, {"frequency_cm-1": 187, "symmetry": "Eu", "allowed_in": "neither Raman nor infrared", "gruneisen_parameter": 0.77, "slope_cm-1_per_GPa": 0.9, "kinetic_energy_and_motion": "Ni 68%, Si 30%"}, {"frequency_cm-1": 202, "symmetry": "Eg", "allowed_in": "Raman", "gruneisen_parameter": 2.32, "slope_cm-1_per_GPa": 3.1, "kinetic_energy_and_motion": "Ni 98%"}, {"frequency_cm-1": 218, "symmetry": "T1g", "allowed_in": "neither Raman nor infrared", "gruneisen_parameter": 2.32, "slope_cm-1_per_GPa": 3.3, "kinetic_energy_and_motion": "Ni 54%, Zn 46%"}, {"frequency_cm-1": 244, "symmetry": "T2g", "allowed_in": "Raman", "gruneisen_parameter": 1.95, "slope_cm-1_per_GPa": 3.1, "kinetic_energy_and_motion": "Ni 78%, Zn 22%"}, {"frequency_cm-1": 248, "symmetry": "T1u", "allowed_in": "infrared", "gruneisen_parameter": 2.21, "slope_cm-1_per_GPa": 3.6, "kinetic_energy_and_motion": "Ni 56%, Zn 43%"}, {"frequency_cm-1": 251, "symmetry": "T2g", "allowed_in": "Raman", "gruneisen_parameter": 2.17, "slope_cm-1_per_GPa": 3.6, "kinetic_energy_and_motion": "Ni 67%, Zn 33%"}, {"frequency_cm-1": 257, "symmetry": "A2u", "allowed_in": "neither Raman nor infrared", "gruneisen_parameter": 1.81, "slope_cm-1_per_GPa": 3.1, "kinetic_energy_and_motion": "Ni 93%"}, {"frequency_cm-1": 273, "symmetry": "A1g", "allowed_in": "Raman", "gruneisen_parameter": 1.92, "slope_cm-1_per_GPa": 3.4, "kinetic_energy_and_motion": "Ni 99%"}, {"frequency_cm-1": 308, "symmetry": "T1u", "allowed_in": "infrared", "gruneisen_parameter": 1.66, "slope_cm-1_per_GPa": 3.4, "kinetic_energy_and_motion": "Si 90%; stretches Ni–Si"}, {"frequency_cm-1": 310, "symmetry": "T2u", "allowed_in": "neither Raman nor infrared", "gruneisen_parameter": 2.02, "slope_cm-1_per_GPa": 4.1, "kinetic_energy_and_motion": "Si 62%, Ni 30%; stretches Ni–Si"}, {"frequency_cm-1": 315, "symmetry": "Eu", "allowed_in": "neither Raman nor infrared", "gruneisen_parameter": 2.1, "slope_cm-1_per_GPa": 4.3, "kinetic_energy_and_motion": "Si 66%, Ni 32%; stretches Ni–Si"}, {"frequency_cm-1": 428, "symmetry": "T1u", "allowed_in": "infrared", "gruneisen_parameter": 1.82, "slope_cm-1_per_GPa": 5.1, "kinetic_energy_and_motion": "Si 85%; stretches Ni–Si"}, {"frequency_cm-1": 456, "symmetry": "A2u", "allowed_in": "neither Raman nor infrared", "gruneisen_parameter": 1.67, "slope_cm-1_per_GPa": 5.0, "kinetic_energy_and_motion": "Si 94%; stretches Ni–Si"}], "bulk_modulus_GPa": 152}, "ground_state": {"method": "r²SCAN", "program": "dft", "energy_above_hull_meV_per_atom": 0, "magnetic_order": "none"}, "notes_on_the_results": {"notes": ["If it's really a metal, free electrons largely hide the infrared lines.", "A separate calculation of its harmonic spectrum, by frozen waves, found no imaginary mode at its own wavevectors."]}, "run_times": {"this_property": ["r²SCAN relaxation in a fixed cell, 3 runs (24 atoms, 7×7×7 k-mesh, 3 steps): 15 to 24 s each on 16 vCPUs (AMD EPYC), summing to 58 s.", "r²SCAN DFPT Γ-point phonons with their ground state, 3 runs (24 atoms, 7×7×7 k-mesh): 55 to 60 min each on 16 vCPUs (AMD EPYC), summing to 2.9 h.", "Together these used 47 vCPU-hours."]}}